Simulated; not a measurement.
{"formula": "Mn3O2F4", "space_group": "P4_2/mnm", "property": "lattice thermal conductivity", "of": {"temperature_K": 600}, "method": {"name": "the phonons' Boltzmann equation with three-phonon, four-phonon and isotope scattering but none by spins, and wave-like tunnelling between branches, on forces from r²SCAN+U", "program": "The DFT code, phono3py 4.13 and FourPhonon 1.3, with our own scripts for the force constants", "known_error": "In our test of r²SCAN near 300 K on 7 crystals with such strongly damped phonons, it was typically a factor of 1.4 from the measured value, and mostly too low. None of those was a metal or a magnet, or held hydrogen."}, "notes": ["The crystal is taken as perfectly ordered, and any mixing of its elements on one kind of site, as in a solid solution, would usually lower the conductivity, and greatly if their masses differ widely.", "The conductivity is a mean over directions, for the perfect lattice as it is at 0 K, whether or not that survives to this temperature.", "The force constants were fitted to the forces in 34 randomly displaced supercells, with Born charges found by perturbation theory with PBEsol+U, on the crystal as relaxed in that, with a U of 3.9 eV on Mn.", "The strongest bonds set the cubic forces' share, which says little of a loosely held atom.", "The carriers' medians are weighted by the heat that each mode carries, and that of the free path needn't be the product of the other two. These medians follow whichever modes still carry the heat, so more scattering can raise them.", "Branches are counted from the lowest at each wavevector.", "The phonons' mesh has 405 wavevectors, and a listed mode's share of the heat is that of all its equivalent wavevectors together. The modes nearest Γ also stand for the longer waves that the mesh misses, so their shares, and those of the lowest frequencies, depend on the mesh.", "Tunnelling between branches is in the conductivity, and is left out of the shares of the heat and of the medians.", "An element's sites are numbered in the order in which the structure lists them.", "The heat capacity and the diffusivity too are the vibrations' alone.", "Wavevectors q are in the reciprocal axes of the conventional cell.", "The remaining notes are on the crystal's structure and ground state.", "In our tests on five chlorides and bromides, the gap in r²SCAN with a U was up to 1.5 eV too narrow. We have tested no fluoride, whose gap may be several eV too narrow.", "r²SCAN+U can choose the wrong magnetic order, or give one to a crystal that really has none."], "caution": "Some of these results are doubtful; see the notes after them.", "values": {"conductivity_W_per_m_K": 4.1, "conductivity_by_axis_W_per_m_K": {"a": 3.2, "b": 3.2, "c": 5.8}, "isotopically_pure_conductivity_W_per_m_K": 4.1, "conductivity_in_100_nm_grains_W_per_m_K": 3.5, "conductivity_by_axis_within_one_100_nm_grain_W_per_m_K": {"a": 2.9, "b": 2.9, "c": 4.9}, "frequency_below_which_heat_is_carried_in_100_nm_grains_cm-1": {"50%": 92, "90%": 218}, "percent_of_heat_by_the_lowest_three_branches_in_100_nm_grains": 54, "lattice_thermal_diffusivity_mm2_per_s": 1.2, "isochoric_heat_capacity_MJ_per_m3_K": 3.31, "heat_carriers": {"median_free_path_nm": 8.4, "median_speed_km_per_s": 3.1, "median_lifetime_ps": 2.2, "percent_of_heat_capacity_that_carries_half_the_heat": 1.7}, "frequency_below_which_heat_is_carried_cm-1": {"50%": 83, "90%": 208}, "percent_of_heat_by_frequency_cm-1": {"0 to 50": 22, "50 to 100": 39, "100 to 150": 20, "150 to 200": 9, "200 to 250": 6, "250 to 300": 1, "over 300": 4}, "percent_of_heat_by_branch": {"1": 27, "2": 16, "3": 17, "4": 5, "5": 4, "6": 3, "7 to 54": 29}, "modes_that_carry_the_most_heat": [{"branch": 3, "at": "q = (1/9, 0, 1/5)", "equivalent_wavevectors": 8, "frequency_cm-1": 69, "speed_km_per_s": 7.0, "lifetime_ps": 4.9, "percent_of_heat": 4.4}, {"branch": 3, "at": "q = (0, 0, 1/5)", "equivalent_wavevectors": 2, "frequency_cm-1": 58, "speed_km_per_s": 8.0, "lifetime_ps": 12, "percent_of_heat": 4.0}, {"branch": 1, "at": "q = (1/9, 0, 0)", "equivalent_wavevectors": 4, "frequency_cm-1": 24, "speed_km_per_s": 3.1, "lifetime_ps": 29, "percent_of_heat": 3.1}, {"branch": 1, "at": "q = (1/9, 1/9, 1/5)", "equivalent_wavevectors": 8, "frequency_cm-1": 28, "speed_km_per_s": 2.8, "lifetime_ps": 15, "percent_of_heat": 2.0}, {"branch": 1, "at": "q = (2/9, 1/9, 1/5)", "equivalent_wavevectors": 16, "frequency_cm-1": 47, "speed_km_per_s": 3.9, "lifetime_ps": 4.4, "percent_of_heat": 1.8}, {"branch": 7, "at": "q = (1/9, 0, 2/5)", "equivalent_wavevectors": 8, "frequency_cm-1": 121, "speed_km_per_s": 7.2, "lifetime_ps": 2.3, "percent_of_heat": 1.7}, {"branch": 3, "at": "q = (1/9, 0, 0)", "equivalent_wavevectors": 4, "frequency_cm-1": 39, "speed_km_per_s": 5.0, "lifetime_ps": 6.0, "percent_of_heat": 1.7}, {"branch": 1, "at": "q = (2/9, 1/9, 0)", "equivalent_wavevectors": 8, "frequency_cm-1": 45, "speed_km_per_s": 5.2, "lifetime_ps": 4.1, "percent_of_heat": 1.6}], "heat_capacity_weighted_anharmonic_linewidth_percent_of_frequency": 4.7, "cubic_forces_at_classical_thermal_displacements_percent_of_harmonic": 25, "four_phonon_percent_of_heat_carrying_phonons_scattering": 14, "tunnelling_percent_of_conductivity": 19}, "structure": {"cell": {"a": 4.809, "c": 9.223}, "sites": [["Mn", "2a", 0, 0, 0], ["Mn", "4e", 0, 0, 0.3504], ["O", "4f", 0.3162, 0.3162, 0], ["F", "8j", 0.3139, 0.3139, 0.3127]], "relaxed_in": "r²SCAN+U (U = 1.7 eV on Mn)", "starting_structure": "a calculated one from the Materials Project"}, "ground_state": {"method": "r²SCAN+U", "program": "dft", "energy_above_hull_meV_per_atom": 30, "magnetic_order": "antiferromagnetic"}, "notes_on_the_results": {"notes": ["The forces are those of the antiferromagnetic state that was calculated, at 0 K. Its spins or orbitals then have less symmetry than the crystal, so the fit averages the force constants over their domains, and misses the harmonic forces by 2.7%. Heat that the spins carry is left out, and so is their scattering of phonons. That scattering would lower the lattice's part, above all where the spins are disordered. In our test at 300 K, MnF₂, MnO and MnTe, and NiO and Fe₂O₃ with a U, came out at 0.7 to 1.4 times their measured conductivities, but Cr₂O₃ at 3.4 times.", "The conductivity would be 15% higher without four-phonon scattering, and unchanged in the relaxation-time approximation.", "Our own correction for the longest sound waves, which phono3py's mesh samples poorly, gives 9% of the conductivity.", "The grains' walls are taken to scatter every phonon. The conductivity in grains includes 0.76 W/(m K) of tunnelling, which was calculated again with the walls' scattering added to the modes' widths. The values by axis within one grain include tunnelling.", "Tunnelling isn't calculated again for the mean values without four-phonon scattering and with one isotope of each element, but is held at 0.76 W/(m K).", "By the fitted force constants, the lowest optical mode at Γ is 66 cm⁻¹, moving the atoms mostly perpendicular to c, with 84% of its kinetic energy on F and 16% on O; and the lowest mode of the waves that double the cell, at Z, is 55 cm⁻¹, moving the atoms mostly perpendicular to c, with 63% of its kinetic energy on Mn (34% on Mn2 and 30% on Mn1) and 28% on F. A mode can be low because its atoms are heavy, so these shares needn't show which atom is held most loosely.", "At 600 K its phonons are strongly damped. Heat then also shifts their frequencies, which is left out, and can change the value by a third or more.", "A separate calculation of its harmonic spectrum, by frozen waves, found no imaginary mode at its own wavevectors.", "The remaining notes are on the crystal's structure and ground state.", "In its magnetic order, a distortion shifts atoms by up to 0.02 Å, which is averaged out in the structure that is given."]}, "run_times": {"this_property": ["Drawing of randomly displaced supercells: 4 s on 4 vCPUs (AMD EPYC).", "r²SCAN+U single point, 38 runs (spin-polarised): from 59 s (108 atoms, 2×2×2 k-mesh) to 5.6 min (180 atoms, 12 k-points) on 16 vCPUs (AMD EPYC), summing to 72 min.", "PBEsol+U single point, 2 runs (36 atoms, 24 k-points, spin-polarised): 18 to 20 s each on 4 vCPUs (AMD EPYC).", "PBEsol+U single point (36 atoms, 96 k-points, spin-polarised): 20 s on 16 vCPUs (AMD EPYC).", "PBEsol+U search for the lowest filling of the orbitals (36 atoms, 9 k-points, spin-polarised, light settings): 13 s on 4 vCPUs (AMD EPYC).", "PBEsol+U relaxation (36 atoms, 24 k-points, spin-polarised, 6 steps): 16 s on 16 vCPUs (AMD EPYC).", "PBEsol+U single point with band energies, 2 runs (36 atoms, 96 k-points, spin-polarised): 47 s (bands at 71 k-points) and 61 s (bands at 55 k-points) on 16 vCPUs (AMD EPYC).", "PBEsol+U DFPT permittivity and Born charges with their ground state (36 atoms, 48 k-points, further k-points of its own for the field's response, spin-polarised): 2.9 min on 16 vCPUs (AMD EPYC).", "phono3py and FourPhonon, phonon Boltzmann transport with three-phonon scattering and randomly sampled four-phonon processes, after a fit of force constants to given forces (18 atoms, 405 three-phonon q-points): 2.7 min on 16 vCPUs (AMD EPYC).", "Together these used 21 vCPU-hours."]}}